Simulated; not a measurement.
{"formula": "LiNb3O8", "space_group": "Cmcm", "property": "point defect", "of": {"defect": "interstitial Li"}, "method": {"name": "HSE06 supercell at one k-point, with the atoms held where r²SCAN left them after a search in PBEsol, and corrected for its size", "program": "VASP 6.6.1, with our DFT code for the band gap and the permittivities, and pydefect 0.10.1 for the correction"}, "notes": ["Charges from +1 to −1 were calculated, in a supercell of 72 atoms whose images lie 9.6 Å apart. There, at one mean-value k-point, away from Γ, VASP relaxed six defect structures with PBEsol, and then, with r²SCAN, the best at each charge that the defect held. A relaxation stops, often at its first step in the second functional, once it is predicted to gain under 4 meV more in the first or 8 meV in the second, and that gain is counted. One that runs out of steps may have up to 50 meV left. The size correction (after Kumagai and Oba) uses a static permittivity of 7 to 22 by axis.", "Only its likeliest places were calculated, so a lower one may have been missed. Only the nearest neighbours are listed, so longer bonds may be left out.", "In such a compound of Nb, HSE06's gap may be too wide as well as too narrow, and the levels' depths err with it.", "The remaining notes are on the crystal's structure and ground state.", "In a wide-gap oxide of Ti, V, Nb, Ta, Mo or W, the gap in r²SCAN is typically 0 to 15% below the measured edge of absorption, by our tests."], "caution": "Some of these results are doubtful; see the notes after them.", "values": {"host_band_gap_eV": 4.15, "stable_charges": [1, 0], "further_charges_may_be_stable": true, "transition_levels": [{"charges": "+1/0", "above_valence_band_eV": null, "below_conduction_band_eV": null}]}, "structure": {"cell": {"a": 3.804, "b": 20.675, "c": 8.832}, "sites": [["Li", "4c", 0, 0.0139, 0.25], ["Nb", "4c", 0, 0.2596, 0.25], ["Nb", "8f", 0, 0.1274, 0.5562], ["O", "4c", 0, 0.788, 0.25], ["O", "4c", 0, 0.9208, 0.25], ["O", "8f", 0, 0.0645, 0.0746], ["O", "8f", 0, 0.2039, 0.0919], ["O", "8f", 0, 0.3469, 0.0909]], "relaxed_in": "r²SCAN", "starting_structure": "a guess, made by putting other elements into another crystal's structure, and relaxing or resizing it with learned potentials"}, "ground_state": {"method": "r²SCAN", "program": "our DFT code", "energy_above_hull_meV_per_atom": 36, "magnetic_order": "none"}, "notes_on_the_results": {"notes": ["VASP then ran HSE06 on two of the defect's structures and on the perfect cell, with the atoms held. Those are the states that were stable in r²SCAN or might become so, and the hybrid hasn't tested any other charge. The valence-band top is the perfect cell's highest level, moved by r²SCAN's step from its k-point to the true top, and the gap of 4.1 eV is HSE06's by our DFT code.", "A carrier is widely spread in the hybrid. In so small a cell its exchange with itself and the size correction then make its level too deep, so that isn't settled.", "As the Fermi level rises through the gap, the defect's charge goes from +1 to 0. (+1/0) isn't settled, and came out 4.06 eV above the valence-band top and 0.09 eV below the conduction-band bottom. No negative state was found to be stable in the gap (but no starting structure put a second electron into the first one's distortion).", "Counting from the valence-band top, the study from r²SCAN's energies, in the same gap, has (+1/0) at 3.93 eV. That study's energy at a charge of 0 isn't plain r²SCAN's, whose self-interaction tends to spread a carrier. The trapped electron's energy is taken from its orbital, as calculated in the same structure without that carrier. Not all of that study's levels are settled.", "At a charge of +1, it has 4 O at 2.07 to 2.11 Å. At a charge of 0, with one unpaired electron and 35% of the atoms' spin on one Nb, it has 4 O at 2.03 to 2.11 Å.", "At a charge of 0 a carrier has a wide orbital, which in so small a cell gains up to 0.13 eV too much by exchange with itself, so it may be bound that much less.", "The remaining notes are on the crystal's structure and ground state.", "The crystal lies 36 meV per atom above another structure of this formula, a measured one (COD 9015591) in space group P2_1/c."], "on_the_method": {"known_error": "This sort of defect wasn't checked systematically, but donors' levels deeper than 0.1 eV were 0.3 eV from measured ones on average, and anion vacancies' 0.5 eV."}}, "run_times": {"this_property": ["Our DFT code, r²SCAN single point (24 atoms, 36 k-points): 11 s on 4 vCPUs (AMD EPYC).", "Our DFT code, HSE06 single point with band energies (24 atoms, 36 k-points, bands at 1 k-point): 84 s on 16 vCPUs (AMD EPYC).", "Our DFT code, r²SCAN single point with band energies (24 atoms, 80 k-points, bands at 4 k-points): 22 s on 4 vCPUs (AMD EPYC).", "Our DFT code, r²SCAN DFPT Γ-point phonons, permittivity and Born charges with their ground state (24 atoms, 36 k-points, further k-points of its own for the field's response): 49 s on 16 vCPUs (AMD EPYC).", "pydefect, finite-size charge corrections, 11 runs: 2 to 3 s each on 4 vCPUs, summing to 28 s.", "Its runs, timed or not, include those on the perfect crystal, and the semilocal search for the defect's structures."]}}